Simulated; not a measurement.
{"formula": "Bi2ZnO4", "space_group": "C2/m", "property": "refractive index and optical absorption", "method": {"name": "r²SCAN+rVV10 by independent particles, moved to HSE06's gap, without excitons, local fields, phonons or spin–orbit coupling", "program": "dft", "known_error": "In our tests on 54 crystals with direct gaps over 1.2 eV, it missed the refractive index measured below the gap by 3% on average, while Abbe numbers were about a quarter too high, and absorption near the edge was often only half the measured."}, "notes": ["Local fields would lower the index and the absorption most for light polarised perpendicular to its layers. In our tests on four layered semiconductors, that index less the one within the layers was 0.2 to 0.6 too high, so a large birefringence may be half the real one, and a small one many times too small or of the wrong sign. If p, d or f levels of Bi form a band edge, spin–orbit coupling mixes them, which can brighten a weak or forbidden transition, though not one that parity forbids, and can shrink the spread between polarisations.", "The onsets share the error of HSE06's gap. In our tests on 56 compounds of Tl, Pb or Bi, HSE06 without spin–orbit coupling missed the measured gap by 0.5 eV on average, and was usually too wide.", "Coordinates of k are in the reciprocal axes of the conventional cell.", "The remaining notes are on the crystal's structure and ground state.", "The gap of an oxide of Zn, Cd, In or tetravalent Sn in r²SCAN+rVV10 is often half the real one.", "With spin–orbit coupling a gap in r²SCAN+rVV10 is usually too narrow, so it needn't be nearer the real one than the gap without."], "caution": "Some of these results are doubtful; see the notes after them.", "structure": {"cell": {"a": 10.201, "b": 3.371, "c": 13.038, "beta": 112.34}, "sites": [["Bi", "4i", 0.2123, 0, 0.3657], ["Bi", "4i", 0.3422, 0, 0.1346], ["Zn", "2a", 0, 0, 0], ["Zn", "2c", 0, 0, 0.5], ["O", "4i", 0.0098, 0, 0.8529], ["O", "4i", 0.1547, 0, 0.6522], ["O", "4i", 0.3411, 0, 0.9696], ["O", "4i", 0.3744, 0, 0.53]], "relaxed_in": "r²SCAN+rVV10", "starting_structure": "a guess, made by putting other elements into a structure that a learned potential had relaxed, and scaling its cell"}, "values": {"refractive_index_at_long_wavelengths": 2.32, "electronic_permittivity": 5.4, "refractive_index_at_589_nm": 2.42, "refractive_index_at_589_nm_by_polarisation": {"at 40° from c": 2.34, "at 18° from a": 2.4, "along b": 2.52}, "birefringence_at_long_wavelengths": 0.158, "birefringence_at_589_nm": 0.176, "abbe_number": 18, "onset_of_direct_absorption_at_1_per_μm_eV": 3.52, "onset_above_band_gap_eV": 0.61, "onset_of_direct_absorption_at_10_per_μm_eV": 4.12, "direct_absorption_at_589_nm_per_μm": 0, "efficiency_of_an_ideal_solar_cell_0.5_μm_thick_by_direct_absorption_percent": 1.9}, "ground_state": {"method": "r²SCAN+rVV10", "program": "dft", "energy_above_hull_meV_per_atom": 84, "magnetic_order": "none"}, "notes_on_the_results": {"notes": ["Every transition is moved up by 0.80 eV, which makes the least direct gap 3.01 eV, as in HSE06. The band gap in HSE06 is 2.91 eV, and without phonons nothing is absorbed between the two.", "The transition across r²SCAN+rVV10's least direct gap, at the zone-boundary point k = (1, 0, 0), is forbidden or nearly so: its Kane energy 2|p|²/m is under 0.01 eV. The first transition at that point whose mean Kane energy is 1 eV or more lies 0.86 eV higher.", "Direct absorption that is under 1 per μm, but can still matter in a thick piece, begins at the least direct gap of 3.01 eV.", "Some polarisation reaches 1 per μm at 3.18 eV, and at 4.04 eV all of them do, a spread of 0.86 eV. The first polarisation lies at 10° from c and the last along b, 90° apart.", "Up to 10 eV, the mean ε₂, smoothed, has a peak of 7.9 at 5.7 eV.", "Sunlight (AM1.5G) offers 2.4 mA/cm² above the band gap of 2.91 eV, of which a film 500 nm thick on a mirror, with no reflection at its front, absorbs 0.8 by direct transitions. With only the radiative loss of a perfect absorber with that gap, a film's efficiency would be 1.9%.", "Spin–orbit coupling, which is left out, narrows the least direct gap by 0.21 eV, and may move the onsets by as much.", "The remaining notes are on the crystal's structure and ground state.", "The crystal's relaxation moved far from the starting structure.", "Another structure of this formula, one built by analogy with a form of ZnSb₂O₄, in space group P4_2/mbc, lies 30 meV per atom below the crystal."]}, "run_times": {"this_property": ["HSE06 single point with band energies (14 atoms, 64 k-points, bands at 3 k-points): 26 s on 16 vCPUs (AMD EPYC).", "r²SCAN+rVV10 single point with independent-particle optics, 2 runs (14 atoms, 108 k-points): 34 s (1 k-point for the optics, 21 empty bands) and 4.6 min (44 empty bands) on 4 vCPUs (AMD EPYC).", "Together these used 27 vCPU-minutes."]}}